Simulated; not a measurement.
{"formula": "Cs2RbSn2Br7", "space_group": "I4/mmm", "property": "Bader charges", "method": {"name": "r²SCAN+rVV10, with Bader's analysis of the density", "program": "our DFT code", "known_error": "In our tests on over 100 crystals, our DFT code's and VASP's mean charges of an element differed by 0.01 e in the median, and by about 0.3 e at most, in perchlorates, where our DFT code's match a calculation with all the electrons."}, "notes": ["Sites are numbered by element in the order of the structure's list, and are given only where an element's atoms differ by 0.05 e or more.", "A Bader charge is not an oxidation state: in a salt it's usually smaller, and in an alloy it also counts how the atoms share the space.", "Our own script averages the atoms' charges, and gives any maximum of the density on a bond between two like atoms of a non-metal or metalloid to those atoms.", "The values leave out spin–orbit coupling.", "The remaining notes are on the crystal's structure and ground state.", "With spin–orbit coupling a gap in r²SCAN+rVV10 is usually too narrow, so it needn't be nearer the real one than the gap without."], "caution": "The crystal's structure or ground state is in some doubt; see the notes after the results.", "structure": {"cell": {"a": 5.753, "c": 29.17}, "sites": [["Cs", "4e", 0, 0, 0.1791], ["Rb", "2a", 0, 0, 0], ["Sn", "4e", 0, 0, 0.3999], ["Br", "2b", 0, 0, 0.5], ["Br", "4e", 0, 0, 0.3005], ["Br", "8g", 0, 0.5, 0.0942]], "relaxed_in": "r²SCAN+rVV10", "starting_structure": "a calculated one from the Alexandria database"}, "values": {"mean_charges_e": {"Cs": 0.87, "Rb": 0.9, "Sn": 1.17, "Br": -0.71}, "charges_of_unlike_sites_e": {"Br1": -0.71, "Br2": -0.75, "Br3": -0.69}, "mean_basin_volumes_Å3": {"Cs": 41.8, "Rb": 34.2, "Sn": 21.8, "Br": 43.1}}, "ground_state": {"method": "r²SCAN+rVV10", "program": "our DFT code", "energy_above_hull_meV_per_atom": 34, "magnetic_order": "none"}, "notes_on_the_results": {"notes": ["The basins leave out 4% of the cell, where the density is under 0.001 electrons per bohr³.", "The remaining notes are on the crystal's structure and ground state.", "At its size, the gap in r²SCAN+rVV10 is typically 20 to 40% too narrow, by our tests, and can be under half the real one."]}, "run_times": {"this_property": ["Our DFT code, r²SCAN+rVV10 single point with Bader charges (12 atoms, 100 k-points): 52 s on 4 vCPUs (Intel Xeon)."]}}